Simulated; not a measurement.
{"formula": "Pt2SeS", "space_group": "P-4m2", "property": "Seebeck coefficient against doping and temperature", "of": {"carriers": "holes"}, "method": {"name": "Boltzmann equation at a constant relaxation time, on HSE06's bands with spin–orbit coupling, as our own script fitted them to its levels and r²SCAN's", "program": "The DFT code and BoltzTraP2 26.3.1", "known_error": "In our tests on 16 doped crystals with gaps under 1 eV in r²SCAN, it missed 66 measured coefficients by 20 μV/K in the median, and nine in ten by under 70."}, "notes": ["BoltzTraP2 interpolated the bands from 413 k-points that symmetry leaves distinct, and misses further points near the edges by about 1 meV.", "Each mass is that of one parabolic band with as many holes and the same conductivity or Seebeck coefficient.", "The values without an axis are for grains of all orientations side by side.", "While one sign of carrier conducts, the coefficient depends on how the relaxation time changes with energy, and not on its length. The second set of values has scattering in proportion to the density of states, which in doped crystals missed measurements by more, nearly always falling short, and sometimes had the wrong sign.", "Doping only moves the Fermi level in the static crystal's bands, which is crude at 10²¹ per cm³. Phonon drag and polarons are left out, and whether the crystal can be so doped or so heated isn't calculated."], "caution": "Some of these results are doubtful; see the notes after them.", "values": {"net_doping_per_cm3": [1e+18, 1e+19, 1e+20, 1e+21], "seebeck_coefficient_microvolt_per_K": {"300 K": [542, 352, 209, 100], "600 K": [717, 520, 330, 160], "900 K": [779, 585, 389, 202]}, "seebeck_coefficient_with_scattering_by_density_of_states_microvolt_per_K": {"300 K": [421, 227, 65, 52], "600 K": [566, 370, 187, 87], "900 K": [651, 463, 272, 124]}, "seebeck_coefficient_by_axis_microvolt_per_K": {"a": {"300 K": [518, 326, 181, 95], "600 K": [698, 501, 314, 158], "900 K": [773, 579, 384, 204]}, "c": {"300 K": [690, 494, 300, 107], "600 K": [761, 562, 363, 164], "900 K": [789, 596, 398, 200]}}, "conductivity_over_relaxation_time_1e18_per_ohm_m_s": {"300 K": [0.04, 0.39, 3.6, 32], "600 K": [0.033, 0.33, 3.2, 29], "900 K": [0.029, 0.29, 2.9, 27]}, "conductivity_over_relaxation_time_by_axis_1e18_per_ohm_m_s": {"a": {"300 K": [0.051, 0.49, 4.1, 29], "600 K": [0.034, 0.34, 3.2, 28], "900 K": [0.029, 0.28, 2.8, 26]}, "c": {"300 K": [0.017, 0.18, 2.5, 36], "600 K": [0.03, 0.3, 3.1, 33], "900 K": [0.03, 0.3, 3.0, 30]}}, "undoped_seebeck_coefficient_microvolt_per_K": {"900 K": -153}, "undoped_seebeck_coefficient_with_scattering_by_density_of_states_microvolt_per_K": {"900 K": -500}, "undoped_seebeck_coefficient_by_axis_microvolt_per_K": {"a": {"900 K": -82}, "c": {"900 K": -259}}, "undoped_conductivity_over_relaxation_time_1e18_per_ohm_m_s": {"900 K": 0.0027}, "undoped_conductivity_over_relaxation_time_by_axis_1e18_per_ohm_m_s": {"a": {"900 K": 0.0025}, "c": {"900 K": 0.0033}}, "undoped_carriers_of_each_sign_per_cm3": {"900 K": 3.8e+16}, "fermi_level_below_the_valence_band_top_eV": {"300 K": [-0.09, -0.02, 0.05, 0.16], "600 K": [-0.26, -0.14, -0.02, 0.13], "900 K": [-0.47, -0.29, -0.11, 0.09]}, "conductivity_mass_in_electron_masses": {"300 K": [0.71, 0.72, 0.79, 0.89], "600 K": [0.86, 0.87, 0.88, 0.96], "900 K": [0.97, 0.97, 0.98, 1.0]}, "seebeck_mass_in_electron_masses": {"300 K": [1.5, 1.5, 2.2, 3.6], "600 K": [2.8, 2.8, 3.0, 3.4], "900 K": [3.1, 3.1, 3.2, 3.3]}, "highest_power_factor_over_relaxation_time_1e10_W_per_m_K2_s": {"300 K": 32, "600 K": 76, "900 K": 110}, "doping_at_that_power_factor_per_cm3": {"300 K": 7e+20, "600 K": 1e+21, "900 K": 1e+21}, "seebeck_coefficient_at_that_power_factor_microvolt_per_K": {"300 K": 116, "600 K": 160, "900 K": 202}, "gap_of_these_bands_eV": 1.38}, "structure": {"cell": {"a": 3.58, "c": 6.277}, "sites": [["Pt", "2g", 0, 0.5, 0.26], ["Se", "1a", 0, 0, 0], ["S", "1d", 0, 0, 0.5]], "relaxed_in": "r²SCAN", "starting_structure": "a calculated one, made by putting other elements into a structure from the Materials Project or the Crystallography Open Database and relaxing it with the learned potential PET-OMat"}, "ground_state": {"method": "r²SCAN", "program": "dft", "energy_above_hull_meV_per_atom": 23, "magnetic_order": "none"}, "notes_on_the_results": {"notes": ["The bands are r²SCAN's, corrected by a fit to HSE06's own levels at 63 k-points. Near the edges the fit misses a point that is left out of it by about 6 meV, on average.", "The bands have a gap of 1.38 eV, against a gap of 0.45 eV in r²SCAN with spin–orbit coupling.", "Within 0.3 eV of their top, the valence bands have maxima at M (one valley), at a point near k = (0.08, 0.08, 0.5) (4 valleys, in one spin–orbit branch, 0.08 eV lower), at a point near k = (0.5, 0.09, 0) (4 valleys, in one spin–orbit branch, 0.09 eV lower), at X (2 valleys, in one spin–orbit branch, 0.11 eV lower) and further off at other points. Here k is in the reciprocal axes of the conventional cell. Valleys with a barrier of under 15 meV between them count as one. Where the coupling parts the spins, a valley that is named for a point may lie beside it.", "The undoped values hang on the gap, and the coefficient above all on the assumption that electrons and holes have the same relaxation time. At 900 K they hold only for a perfect crystal, since a real one's defects can outnumber so few carriers. At 300 and 600 K the gap is too wide for the sums to give them.", "The highest power factor is sought among the dopings of 10¹⁷ to 10²¹ per cm³ that give the coefficient the carriers' own sign, and leave the Fermi level within 0.5 eV of the gap. At 600 and 900 K it is still rising at one of those limits.", "The remaining notes are on the crystal's structure and ground state.", "At its size, the gap in r²SCAN is typically 20 to 40% too narrow, by our tests, and can be under half the real one."]}, "run_times": {"this_property": ["r²SCAN+SOC single point with band energies, 4 runs (4 atoms, 216 k-points): from 10 s (bands at 15 k-points) to 31 s (bands at 31 k-points) on 4 vCPUs (Intel Xeon), summing to 75 s.", "r²SCAN+SOC single point with band energies, 2 runs (4 atoms, 216 k-points): 10 s (bands at 168 k-points) and 14 s (bands at 138 k-points) on 16 vCPUs (Intel Xeon).", "Gaussian-process model of a hybrid's correction to the bands, 3 runs: 2 s each on 4 vCPUs (Intel Xeon), summing to 6 s.", "HSE06+SOC single point with band energies, 2 runs (4 atoms, 64 k-points, light settings): 54 s (bands at 20 k-points) and 79 s (bands at 28 k-points) on 16 vCPUs (Intel Xeon).", "BoltzTraP2, band interpolation and Boltzmann transport (4 atoms, 10 bands, 413 irreducible k-points): 7 s on 4 vCPUs (Intel Xeon).", "BoltzTraP2, band interpolation and search for valleys (4 atoms, 10 bands, 413 irreducible k-points): 4 s on 4 vCPUs (Intel Xeon).", "Together these used 48 vCPU-minutes."]}}